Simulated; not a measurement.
{"formula": "La17Al4Si9N33", "space_group": "F-43m", "property": "Bader charges", "method": {"name": "r²SCAN, with Bader's analysis of the density", "program": "our DFT code", "known_error": "In our tests on over 100 crystals, our DFT code's and VASP's mean charges of an element differed by 0.01 e in the median, and by about 0.3 e at most, in perchlorates, where our DFT code's match a calculation with all the electrons."}, "notes": ["Sites are numbered by element in the order of the structure's list, and are given only where an element's atoms differ by 0.05 e or more.", "A Bader charge is not an oxidation state: in a salt it's usually smaller, and in an alloy it also counts how the atoms share the space.", "Our own script averages the atoms' charges, and gives any maximum of the density on a bond between two like atoms of a non-metal or metalloid to those atoms.", "The remaining notes are on the crystal's structure and ground state.", "The gap in r²SCAN is typically 20 to 30% too narrow, by our tests."], "values": {"mean_charges_e": {"La": 1.94, "Al": 2.47, "Si": 3.13, "N": -2.15}, "charges_of_unlike_sites_e": {"Si1": 3.18, "Si2": 3.11, "Si3": 3.13, "N1": -2.48, "N2": -2.25, "N3": -2.01, "N4": -2.06, "N5": -2.23}, "mean_basin_volumes_Å3": {"La": 19.4, "Al": 3.8, "Si": 3.3, "N": 16.3}}, "structure": {"cell": {"a": 15.404}, "sites": [["La", "4a", 0, 0, 0], ["La", "16e", 0.8373, 0.8373, 0.8373], ["La", "24f", 0.2423, 0, 0], ["La", "24g", 0.0421, 0.25, 0.25], ["Al", "16e", 0.4294, 0.4294, 0.4294], ["Si", "4c", 0.25, 0.25, 0.25], ["Si", "16e", 0.1172, 0.1172, 0.1172], ["Si", "16e", 0.6151, 0.6151, 0.6151], ["N", "4b", 0.5, 0.5, 0.5], ["N", "16e", 0.1849, 0.1849, 0.1849], ["N", "16e", 0.6797, 0.6797, 0.6797], ["N", "48h", 0.1387, 0.1387, 0.0092], ["N", "48h", 0.1382, 0.1382, 0.5051]], "relaxed_in": "r²SCAN", "starting_structure": "a calculated one from the Materials Project"}, "ground_state": {"method": "r²SCAN", "program": "our DFT code", "energy_above_hull_meV_per_atom": 3, "magnetic_order": "none"}, "run_times": {"this_property": ["Our DFT code, r²SCAN single point with Bader charges (63 atoms, 4×4×4 k-mesh): 49 s on 16 vCPUs (AMD EPYC)."]}}